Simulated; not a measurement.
{"formula": "Cu(HSeO3)2·2H2O", "space_group": "P2_1/c", "property": "relaxed structure and formation energy", "method": {"name": "r²SCAN+U+rVV10 (U = 3 eV on Cu)", "program": "dft", "known_error": "On oxides, oxysalts and halides of mono- and divalent Cu in our tests, each left out of the fit of its elements' energies, it missed measured formation enthalpies by 0.02 eV per atom on average. Its competing phases and elements may have used one too. Put on one zero, their energies agreed within 0.13 meV per atom in nine of ten, but about one magnetic run in fifty ended in another state."}, "notes": ["A learned potential took the relaxation's first steps, and DFT finished it. No distortion of lower symmetry was looked for, except any that an order of spins or orbitals brings, so the crystal may be unstable against one.", "The hull is built from a list of measured and predicted phases of these elements, in the same method. Most of those were relaxed by a learned potential and then loosely by DFT, which in a few left the potential's cell as it was.", "The energies of the metals with a U, and of O₂, F₂ and Cl₂, each have a shift that is fitted to measured formation enthalpies.", "The formation energy leaves out zero-point energy, which matters with so much hydrogen.", "A label such as H1 counts that element's sites, in the structure's order.", "The formation energy is relative to Cu's fitted energy, H₂ molecules, trigonal Se and O₂'s fitted energy.", "Our list of phases has no other structure of this formula, so none was compared.", "In our tests on ten oxides and oxychlorides of divalent Cu, the gap in r²SCAN with a U missed measured ones by 0.4 eV on average, and was from 1.0 too narrow to 0.4 too wide.", "r²SCAN+U+rVV10 can choose the wrong magnetic order, or give one to a crystal that really has none."], "caution": "Some of these results are doubtful; see the notes after them.", "structure": {"cell": {"a": 6.177, "b": 6.081, "c": 9.073, "beta": 91.03}, "sites": [["Cu", "2a", 0, 0, 0], ["H", "4e", 0.2266, 0.0428, 0.4652], ["H", "4e", 0.3512, 0.2016, 0.5724], ["H", "4e", 0.4107, 0.2289, 0.8377], ["Se", "4e", 0.2395, 0.7275, 0.242], ["O", "4e", 0.1051, 0.5383, 0.7004], ["O", "4e", 0.2098, 0.7231, 0.4269], ["O", "4e", 0.2728, 0.1952, 0.4777], ["O", "4e", 0.5092, 0.6668, 0.7488]], "relaxed_in": "r²SCAN+U+rVV10 (U = 3 eV on Cu)", "before_relaxation": {"source": "a calculated one from the Materials Project", "space_group": "P2_1/c", "cell": {"a": 6.406, "b": 6.334, "c": 9.189, "beta": 91.26}, "sites": [["Cu", "2a", 0, 0, 0], ["H", "4e", 0.2265, 0.0676, 0.4586], ["H", "4e", 0.3582, 0.2086, 0.569], ["H", "4e", 0.4299, 0.2184, 0.8394], ["Se", "4e", 0.2321, 0.7269, 0.2431], ["O", "4e", 0.0954, 0.5469, 0.7008], ["O", "4e", 0.2013, 0.721, 0.4282], ["O", "4e", 0.2828, 0.2108, 0.4743], ["O", "4e", 0.4954, 0.6657, 0.7509]]}}, "values": {"formation_energy_eV_per_atom": -0.984, "energy_above_hull_meV_per_atom": 0, "band_gap_eV": 2.48, "gap_is_direct": false, "least_direct_gap_eV": 2.52, "density_g_per_cm3": 3.47, "volume_Å3_per_atom": 10.02, "magnetic_order": "antiferromagnetic", "kind_of_order_is_decided_in_this_method": true, "net_moment_μB_per_formula_unit": 0.0, "dimensions_of_bonding": 2, "is_polar": false, "nearest_neighbours_Å": {"H–O": 0.98, "Se–O": 1.69, "Cu–O": 1.93}, "neighbours": {"Cu": "6 O (2 at 1.93, 2 at 2.00 and 2 at 2.52 Å) [CuO₆ octahedron, uneven bonds]", "H1 and H2": "1 O at 0.98 Å, facing 1 O at 1.84 to 1.98 Å (O–H···O 166 to 171°)", "H3": "1 O at 1.01 Å, facing 1 O at 1.61 Å (O–H···O 174°)", "Se": "3 O (2 at 1.69 and 1 at 1.79 Å) [SeO₃ trigonal pyramid]", "O1 and O2": "1 Se at 1.69 Å and 1 Cu at 1.93 to 2.00 Å (Se–O–Cu 115 to 118°)", "O3": "2 H at 0.98 Å (106° apart) and 1 Cu at 2.52 Å", "O4": "1 H at 1.01 Å and 1 Se at 1.79 Å"}, "lowest_mixture_of_other_formulas": [{"formula": "Cu(HSeO3)2", "space_group": "P2_1/c", "share_of_atoms": 0.647, "formation_energy_eV_per_atom": -0.927, "structure_is_from": "the Materials Project"}, {"formula": "H2O", "space_group": "R-3", "share_of_atoms": 0.353, "formation_energy_eV_per_atom": -1.085, "structure_is_from": "the Materials Project"}], "energy_above_that_mixture_meV_per_atom": -1}, "notes_on_the_results": {"notes": ["The strongest bonds, judged by their lengths, form layers, and the shortest contact between those is H–O at 1.61 Å. Between atoms other than H it is O–O at 2.62 Å.", "The relaxed crystal is itself among the listed phases, one from the Materials Project, and the Materials Project or the COD lists a sample in its space group.", "Occupations of the d shells' natural orbitals, out of 1 for each spin, with U = 3 eV on Cu: Cu, majority 1.00 × 3, 0.99 × 2 and minority 1.00 × 2, 0.99 × 2, 0.30.", "The electrons with a U may settle in several states, and this is the lowest that a search found in this cell.", "The band gap is indirect, from Γ to a point near k = (0.22, 0.15, −0.48). The least direct gap lies at Γ. Here k is in the reciprocal axes of the conventional cell."]}, "run_times": {"relaxation_and_ground_state": ["The learned potential PET-MAD, first guess at the structure, which DFT may not use (34 atoms): 18 s on 4 vCPUs (AMD EPYC).", "r²SCAN+U+rVV10 single point, 15 runs (spin-polarised): from 10 s (34 atoms, 24 k-points, light settings) to 27 s (68 atoms, 18 k-points, light settings) on 16 vCPUs (AMD EPYC), summing to 3.8 min.", "r²SCAN+U+rVV10 single point (34 atoms, 24 k-points, light settings): 16 s on 4 vCPUs (AMD EPYC).", "r²SCAN+U+rVV10 search for the lowest filling of the orbitals (34 atoms, 8 k-points, spin-polarised, light settings): 70 s on 4 vCPUs (AMD EPYC).", "r²SCAN+U+rVV10 search for the lowest filling of the orbitals (34 atoms, 8 k-points, spin-polarised, light settings): 13 s on 16 vCPUs (AMD EPYC).", "r²SCAN+U+rVV10 relaxation, 3 runs (34 atoms, spin-polarised): from 35 s (120 k-points, 2 steps) to 51 s (24 k-points, 13 steps) on 16 vCPUs (AMD EPYC), summing to 2.2 min.", "r²SCAN+U+rVV10 single point with band energies, 2 runs (34 atoms, 120 k-points, spin-polarised): 49 s (bands at 67 k-points) and 52 s (bands at 126 k-points) on 16 vCPUs (AMD EPYC).", "Together these used 2.2 vCPU-hours."]}}